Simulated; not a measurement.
{"formula": "RbSn2(AsO4)3", "space_group": "R-3c", "property": "spin–orbit splittings at the band edges", "method": {"name": "r²SCAN with spin–orbit coupling", "program": "dft", "known_error": "In our tests on 11 semiconductors with no atom heavier than tellurium, r²SCAN's split-off energies were typically 5% under the measured ones (in Carrier and Wei, arXiv:cond-mat/0403409), while its gaps are usually too narrow, and its spin splittings have had only one test against measurement (Sakano et al., arXiv:1205.3005)."}, "notes": ["The bands, and so the gap, were made self-consistent with spin–orbit coupling, with no atom moved.", "The crystal has an inversion, which with time reversal keeps every level twofold, so no band's spins are split.", "The remaining notes are on the crystal's structure and ground state.", "The gap in r²SCAN is typically 20 to 30% too narrow, by our tests."], "caution": "The crystal's structure or ground state is in some doubt; see the notes after the results.", "structure": {"cell": {"a": 8.787, "c": 24.876}, "sites": [["Rb", "6b", 0, 0, 0], ["Sn", "12c", 0, 0, 0.1512], ["As", "18e", 0.2797, 0, 0.25], ["O", "36f", 0.0344, 0.1929, 0.9012], ["O", "36f", 0.0754, 0.2183, 0.1968]], "relaxed_in": "r²SCAN", "starting_structure": "a calculated one from the Materials Cloud three-dimensional crystals database, as copied in the data set Massive Atomic Diversity"}, "values": {"r²SCAN_gap_without_the_coupling_eV": 3.05, "r²SCAN_gap_with_the_coupling_eV": 3.05, "valence_top_at": "Γ", "conduction_bottom_at": "Γ", "valence_spin_splitting_meV": 0, "valence_spin_splitting_coefficient_α_eV_Å": 0, "conduction_spin_splitting_meV": 0, "conduction_spin_splitting_coefficient_α_eV_Å": 0}, "ground_state": {"method": "r²SCAN", "program": "dft", "energy_above_hull_meV_per_atom": 11, "magnetic_order": "none"}, "notes_on_the_results": {"notes": ["Without the coupling, neither edge is a threefold level that lies clear of the other bands, so no split-off energy is given.", "The remaining notes are on the crystal's structure and ground state.", "The crystal lies 11 meV per atom above another structure of this formula, one built by analogy with a form of RbSn₂P₃O₁₂, in space group R-3."]}, "run_times": {"this_property": ["r²SCAN+SOC single point with band energies (36 atoms, 25 k-points, with a search for the band edges over many further k-points): 27 s on 16 vCPUs (AMD EPYC)."]}}